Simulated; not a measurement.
{"material": "amorphous SiO₂/largely crystalline HfO₂ with an oxide layer of 50% Dy and 50% Mg", "family": "dipole layers between amorphous silica and largely crystalline hafnia", "design": {"dopant": "Mg", "codopant": "Dy", "share": 50}, "added_cations_1e14_per_cm2": {"Dy": 3.63, "Mg": 3.63}, "method": "Learned potentials made this structure. NEP89 quenched the two films, and PET-MAD relaxed them, and then, with every mass set to 25 u, melted the middle of the stack at 5000 K, held it at 3200 K for 4.5 ps, cooled it to 1400 K in 9 ps and then to 100 K, and relaxed it. r²SCAN in our DFT code at 500 eV (PAW, Γ point, dipole correction) then relaxed it for up to 12 steps, towards 0.12 eV/Å. Atoms tagged 0 stayed where the potentials put them, and those tagged 2 moved as one body. The undoped stacks' and crystalline oxides' values were calculated beforehand in our DFT code, with the same PAW files. A threshold shift is the vacuum step of a blank, which is the same stack with a layer of HfO₂, less this stack's. The learned potential is poor for open 4f shells, so it melted Y in place of Dy, and only the DFT relaxation tells the two apart. There Dy is trivalent, with its 4f electrons held in the core, so their levels are left out of the gap.", "check_against_measurements": "This method missed its check: for six elements, differences between mean shifts were 0.32 V off, where 0.25 was allowed and predicting no change gives 0.44. That supports a large change's direction, and not its size. The other quantities are unchecked. Measured with Dy alone, in other stacks: about −0.25 V from a 1 nm cap, of which an unknown share reached the interface (Van Elshocht et al., Journal of Vacuum Science and Technology B 27, 209, 2009).", "limits": "There is no silicon channel, gate metal or fixed charge, and the layer was put at the interface by hand. The potentials have no explicit long-range electrostatics. PET-MAD's energies favour large dipoles more than r²SCAN's do, so it probably exaggerates differences between layers. The slab's free faces can set its gap. The melt's height is fixed by an assumed volume for each oxide, which the added thickness mostly repeats.", "note": "This is one small glass. Its step scatters from glass to glass by 0.6 to 1.2 V, depending on the layer, so only the mean of many is a prediction. A state's shares are as our DFT code divides it among the atoms, and another division would give other shares.", "caution": "Some of these results are doubtful; see the notes after them.", "zero_of_the_shifts": "The blank only adds HfO₂ to HfO₂, which should shift nothing, yet its vacuum step lies 0.26 ± 0.05 V from that of the stack with no layer, for an unknown cause. So the zero of these shifts is unsure by about that much, and those from the blank were mostly more negative than the measured ones.", "threshold_shift_of_all_cells_V": {"mean": -0.388, "standard_error": 0.078, "cells": 128, "mean_from_the_stack_with_no_layer": -0.124}, "r2SCAN": {"vacuum_step_hafnia_less_silica_eV": -0.209, "slab_gap_eV": 3.985, "highest_filled_state_shares": {"O": 0.96, "Si": 0.01, "Hf": 0.03, "Mg": 0.0, "Dy": 0.0}, "lowest_empty_state_shares": {"O": 0.63, "Si": 0.2, "Hf": 0.01, "Mg": 0.1, "Dy": 0.05}, "threshold_shift_V": -1.409, "largest_force_left_eV_per_angstrom": 0.108, "dopants": {"Dy": {"effective_coordination_number": 4.72, "oxygen_bond_angstrom": 2.222, "share_of_its_oxygens_on_Si": 0.69, "share_of_its_oxygens_on_Hf": 0.38}, "Mg": {"effective_coordination_number": 3.81, "oxygen_bond_angstrom": 1.982, "share_of_its_oxygens_on_Si": 0.8, "share_of_its_oxygens_on_Hf": 0.27}}, "Si_O_Si_bridges": 41, "oxygens_on_one_Si": 14, "O_O_bonds": 0}, "structure_from_the_learned_potentials": {"cell_angstrom": [10.5, 10.5, 29.0], "elements": "O O O O O O Si Si O Si Si O Si Si O O O Si O O O O O Si O Si O O O O O O Si O O Si Si Si O Si O O O O Si O O O Si O O Si Si Si O Si O O O Si O Si O O O Si O O O Si O O O Hf O Hf O O Hf O O O O O Hf Hf O O O O O O Hf O Hf O O O O Hf O O O O O O Hf Hf Hf Hf O O Hf O O O Hf Hf O O O Hf O O O Hf Hf Hf O Hf O O O Hf Hf O O Hf O O O O O Hf Mg Dy O O Dy Mg O O O O Mg O O Dy O Dy Mg O", "tags": "010010110101110000001111100001100101110110010101000011100010001111111111211221122212122212112112111122211112121122222122212122222121121112112111111111111111111111", "positions_angstrom": [[6.141, 8.973, 7.554], [3.15, 4.874, 16.292], [9.391, 1.949, 9.314], [10.166, 5.298, 6.508], [0.889, 7.775, 10.144], [6.963, 2.756, 8.666], [8.333, 3.217, 9.446], [3.274, 0.497, 11.829], [1.742, 6.793, 5.736], [4.778, 8.628, 10.585], [8.683, 5.002, 7.114], [8.77, 0.366, 11.324], [7.91, 3.527, 12.626], [3.372, 1.286, 14.777], [5.403, 3.307, 6.708], [3.148, 7.397, 7.912], [1.824, 9.548, 8.237], [3.17, 6.574, 6.508], [3.683, 3.306, 8.686], [4.172, 9.455, 9.303], [6.387, 8.606, 11.029], [6.46, 3.096, 13.207], [8.983, 7.473, 11.209], [3.648, 3.274, 10.348], [4.413, 7.04, 10.475], [0.199, 6.823, 6.258], [8.494, 9.266, 6.83], [4.538, 7.1, 5.779], [6.724, 8.22, 5.258], [4.047, 1.742, 10.975], [4.798, 4.323, 10.862], [7.877, 6.436, 6.892], [0.592, 8.653, 8.824], [2.278, 3.819, 11.009], [10.077, 9.801, 9.307], [9.041, 0.41, 9.746], [0.139, 7.315, 11.528], [7.412, 7.404, 11.559], [7.638, 0.006, 9.068], [7.658, 6.056, 14.267], [1.026, 3.563, 13.286], [3.407, 5.007, 6.759], [8.854, 4.558, 8.687], [0.558, 5.738, 11.738], [5.357, 8.448, 6.197], [8.357, 4.913, 13.327], [4.016, 9.436, 6.539], [2.964, 8.558, 15.805], [8.147, 7.855, 6.048], [7.968, 3.675, 6.428], [6.979, 1.038, 6.721], [7.304, 10.127, 7.541], [10.353, 6.376, 16.08], [5.327, 5.705, 10.192], [8.974, 2.316, 13.029], [4.506, 4.257, 7.675], [0.11, 7.644, 7.66], [5.345, 5.358, 8.588], [6.272, 5.611, 14.918], [3.329, 9.028, 7.987], [9.567, 7.525, 5.28], [6.842, 2.643, 7.056], [7.981, 3.515, 10.999], [9.79, 0.053, 13.757], [3.991, 9.52, 11.698], [8.625, 0.701, 12.883], [6.762, 6.061, 10.884], [3.998, 0.766, 13.325], [7.361, 7.377, 13.244], [1.694, 4.703, 12.316], [0.534, 8.223, 12.769], [1.721, 0.604, 11.877], [10.326, 3.615, 23.74], [3.434, 9.343, 17.591], [10.236, 7.93, 19.852], [10.324, 10.305, 22.214], [5.075, 9.187, 21.927], [6.833, 5.28, 20.042], [5.21, 6.549, 19.572], [5.074, 6.465, 21.728], [5.075, 3.935, 21.918], [6.823, 3.616, 23.737], [3.288, 0.137, 20.1], [8.574, 9.19, 21.922], [5.029, 1.313, 19.736], [6.825, 5.054, 22.208], [10.327, 6.421, 23.68], [10.322, 1.172, 23.691], [6.673, 2.534, 19.553], [1.574, 9.185, 21.923], [10.169, 5.302, 20.074], [3.394, 5.509, 20.034], [1.574, 7.713, 23.311], [1.577, 10.336, 17.944], [3.233, 4.28, 18.269], [8.576, 3.94, 21.925], [8.353, 8.042, 18.005], [0.139, 7.135, 17.491], [8.498, 5.267, 18.079], [6.79, 9.239, 18.434], [5.082, 1.214, 21.73], [8.575, 6.468, 21.725], [3.322, 8.861, 23.742], [6.826, 0.044, 20.105], [2.618, 8.014, 18.866], [8.568, 0.015, 18.198], [6.953, 3.933, 18.155], [1.575, 2.466, 23.316], [8.534, 6.684, 19.57], [5.074, 7.714, 23.314], [1.516, 5.2, 18.418], [8.691, 2.753, 18.014], [10.327, 5.052, 22.208], [3.325, 6.419, 23.683], [1.579, 6.462, 21.725], [10.323, 8.863, 23.738], [3.325, 10.3, 22.213], [10.152, 9.189, 18.162], [6.824, 6.422, 23.682], [6.825, 8.864, 23.74], [8.576, 1.22, 21.73], [1.604, 1.279, 19.414], [1.577, 3.933, 21.921], [10.41, 4.74, 16.258], [3.326, 3.613, 23.738], [3.326, 5.051, 22.208], [8.574, 7.718, 23.31], [5.076, 2.468, 23.312], [3.327, 1.171, 23.683], [8.672, 1.422, 19.584], [1.571, 1.213, 21.733], [6.806, 7.801, 19.953], [5.068, 8.032, 18.1], [6.825, 10.306, 22.215], [10.269, 4.051, 18.365], [10.391, 0.08, 19.97], [5.153, 5.059, 18.142], [8.575, 2.467, 23.317], [5.114, 0.134, 18.148], [10.482, 2.56, 19.767], [6.829, 1.173, 23.69], [1.025, 6.813, 15.05], [1.525, 2.808, 17.648], [1.375, 6.752, 19.637], [5.846, 0.95, 16.494], [1.073, 9.223, 14.592], [1.744, 1.155, 14.715], [2.834, 5.459, 13.176], [1.615, 3.517, 15.481], [5.51, 3.792, 14.982], [6.184, 2.884, 16.588], [3.771, 2.839, 14.793], [8.815, 6.723, 15.285], [3.507, 2.582, 19.32], [5.748, 1.383, 12.738], [4.019, 0.482, 15.974], [6.777, 9.743, 16.336], [8.21, 9.108, 15.025], [10.062, 9.285, 16.084], [3.222, 6.536, 14.989], [0.643, 1.665, 13.07], [7.186, 0.255, 13.435]]}, "structure_after_r2SCAN": {"cell_angstrom": [10.5, 10.5, 29.0], "elements": "O O O O O O Si Si O Si Si O Si Si O O O Si O O O O O Si O Si O O O O O O Si O O Si Si Si O Si O O O O Si O O O Si O O Si Si Si O Si O O O Si O Si O O O Si O O O Si O O O Hf O Hf O O Hf O O O O O Hf Hf O O O O O O Hf O Hf O O O O Hf O O O O O O Hf Hf Hf Hf O O Hf O O O Hf Hf O O O Hf O O O Hf Hf Hf O Hf O O O Hf Hf O O Hf O O O O O Hf Mg Dy O O Dy Mg O O O O Mg O O Dy O Dy Mg O", "tags": "010010110101110000001111100001100101110110010101000011100010001111111111211221122212122212112112111122211112121122222122212122222121121112112111111111111111111111", "positions_angstrom": [[6.141, 8.973, 7.554], [2.9, 4.924, 16.13], [9.391, 1.949, 9.314], [10.166, 5.298, 6.508], [0.912, 7.764, 10.114], [6.963, 2.756, 8.666], [8.333, 3.216, 9.445], [3.191, 0.49, 11.762], [1.742, 6.793, 5.736], [4.755, 8.625, 10.581], [8.683, 5.002, 7.114], [8.752, 0.401, 11.304], [7.795, 3.534, 12.598], [3.163, 1.357, 14.651], [5.403, 3.307, 6.708], [3.148, 7.397, 7.912], [1.824, 9.548, 8.237], [3.17, 6.574, 6.508], [3.683, 3.306, 8.686], [4.172, 9.455, 9.303], [6.364, 8.623, 10.947], [6.318, 3.121, 13.11], [8.951, 7.511, 11.1], [3.61, 3.285, 10.338], [4.379, 7.04, 10.484], [0.199, 6.823, 6.258], [8.494, 9.266, 6.83], [4.538, 7.1, 5.779], [6.724, 8.22, 5.258], [4.013, 1.75, 10.949], [4.752, 4.336, 10.864], [7.877, 6.436, 6.892], [0.592, 8.653, 8.824], [2.221, 3.83, 10.94], [10.077, 9.801, 9.307], [9.043, 0.412, 9.741], [0.091, 7.326, 11.465], [7.39, 7.427, 11.47], [7.638, 0.006, 9.068], [7.526, 6.085, 14.166], [0.851, 3.558, 13.129], [3.407, 5.007, 6.759], [8.854, 4.558, 8.687], [0.436, 5.735, 11.635], [5.357, 8.448, 6.197], [8.251, 4.925, 13.277], [4.016, 9.436, 6.539], [2.757, 8.66, 15.689], [8.147, 7.855, 6.048], [7.968, 3.675, 6.428], [6.979, 1.038, 6.721], [7.304, 10.127, 7.541], [10.142, 6.434, 15.978], [5.295, 5.707, 10.19], [8.823, 2.317, 13.046], [4.506, 4.257, 7.675], [0.11, 7.644, 7.66], [5.345, 5.358, 8.588], [6.128, 5.653, 14.78], [3.329, 9.028, 7.987], [9.567, 7.525, 5.28], [6.842, 2.643, 7.056], [7.945, 3.52, 10.977], [9.631, 0.038, 13.705], [3.954, 9.528, 11.67], [8.48, 0.711, 12.853], [6.743, 6.068, 10.83], [3.863, 0.779, 13.262], [7.291, 7.403, 13.135], [1.566, 4.704, 12.221], [0.49, 8.25, 12.682], [1.64, 0.616, 11.717], [10.064, 3.754, 23.546], [3.2, 9.487, 17.465], [9.962, 8.05, 19.696], [10.062, 10.445, 22.021], [4.813, 9.326, 21.734], [6.58, 5.401, 19.844], [4.963, 6.665, 19.393], [4.812, 6.604, 21.534], [4.813, 4.075, 21.724], [6.561, 3.755, 23.544], [3.039, 0.246, 19.886], [8.312, 9.33, 21.728], [4.782, 1.441, 19.558], [6.563, 5.193, 22.014], [10.065, 6.561, 23.486], [10.06, 1.311, 23.498], [6.411, 2.662, 19.364], [1.312, 9.325, 21.729], [9.9, 5.421, 19.874], [3.148, 5.64, 19.84], [1.312, 7.852, 23.118], [1.316, 10.458, 17.76], [3.0, 4.384, 18.119], [8.314, 4.08, 21.732], [8.103, 8.163, 17.793], [-0.115, 7.169, 17.406], [8.236, 5.378, 17.871], [6.542, 9.354, 18.271], [4.82, 1.354, 21.537], [8.313, 6.607, 21.532], [3.06, 9.001, 23.548], [6.583, 0.176, 19.92], [2.3, 8.138, 18.665], [8.325, 0.136, 18.014], [6.697, 4.056, 17.97], [1.313, 2.606, 23.123], [8.285, 6.8, 19.365], [4.812, 7.854, 23.121], [1.275, 5.26, 18.258], [8.428, 2.867, 17.835], [10.065, 5.191, 22.015], [3.063, 6.558, 23.49], [1.317, 6.602, 21.532], [10.061, 9.002, 23.545], [3.063, 10.439, 22.02], [9.915, 9.316, 18.045], [6.562, 6.561, 23.489], [6.563, 9.003, 23.547], [8.314, 1.359, 21.537], [1.348, 1.404, 19.22], [1.315, 4.073, 21.728], [10.197, 4.799, 16.1], [3.064, 3.752, 23.545], [3.064, 5.191, 22.015], [8.312, 7.857, 23.116], [4.814, 2.607, 23.119], [3.065, 1.31, 23.489], [8.404, 1.544, 19.398], [1.309, 1.352, 21.54], [6.566, 7.92, 19.762], [4.789, 8.161, 17.96], [6.563, 10.445, 22.022], [10.011, 4.15, 18.197], [10.137, 0.203, 19.785], [4.9, 5.189, 17.947], [8.313, 2.607, 23.123], [4.9, 0.255, 17.989], [10.215, 2.675, 19.591], [6.567, 1.312, 23.497], [0.824, 6.896, 14.976], [1.28, 2.866, 17.484], [1.106, 6.85, 19.437], [5.619, 1.052, 16.332], [0.895, 9.28, 14.534], [1.547, 1.19, 14.556], [2.668, 5.482, 13.1], [1.386, 3.552, 15.347], [5.274, 3.878, 14.812], [5.926, 2.981, 16.418], [3.546, 2.91, 14.612], [8.636, 6.782, 15.192], [3.255, 2.699, 19.156], [5.605, 1.412, 12.638], [3.765, 0.592, 15.89], [6.511, 9.831, 16.174], [7.999, 9.121, 14.977], [9.859, 9.32, 15.984], [2.982, 6.62, 14.898], [0.504, 1.654, 12.903], [7.021, 0.255, 13.321]]}, "notes_on_the_results": {"known_limit": "Where our DFT code holds a lanthanide's 4f shell in the core, it uses pslibrary's PAW files with an added f projector. That projector was set by agreement with VASP, so a repeat in VASP isn't wholly independent. "}, "run_times": ["melt and quench of 2 cells with the learned potential PET-MAD, 64 runs (162 atoms): 2,444 to 7,464 s each on 4 vCPUs (AMD EPYC, Intel Xeon).", "r²SCAN relaxation in our DFT code, 128 runs (162 atoms): 111 to 1,557 s each on 16 vCPUs (AMD EPYC, Intel Xeon).", "HSE06 single point in our DFT code, 4 runs (162 atoms): 434 to 1,188 s each on 16 vCPUs (AMD EPYC, Intel Xeon)."]}